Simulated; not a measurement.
{"formula": "Y3Pd7P4", "space_group": "C2/m", "property": "Bader charges", "method": {"name": "r²SCAN, with Bader's analysis of the density", "program": "our DFT code", "known_error": "In our tests on over 100 crystals, our DFT code's and VASP's mean charges of an element differed by 0.01 e in the median, and by about 0.3 e at most, in perchlorates, where our DFT code's match a calculation with all the electrons."}, "notes": ["Sites are numbered by element in the order of the structure's list, and are given only where an element's atoms differ by 0.05 e or more.", "A Bader charge is not an oxidation state: in a salt it's usually smaller, and in an alloy it also counts how the atoms share the space.", "Our own script averages the atoms' charges, and gives any maximum of the density on a bond between two like atoms of a non-metal or metalloid to those atoms.", "Electrons between the atoms, as in an electride, count as an atom's unless the density has a maximum there."], "structure": {"cell": {"a": 15.323, "b": 3.99, "c": 9.372, "beta": 125.64}, "sites": [["Y", "2a", 0, 0, 0], ["Y", "4i", 0.3196, 0, 0.3233], ["Pd", "2c", 0, 0, 0.5], ["Pd", "4i", 0.1671, 0, 0.4187], ["Pd", "4i", 0.3045, 0, 0.9697], ["Pd", "4i", 0.4906, 0, 0.7164], ["P", "4i", 0.1058, 0, 0.8191], ["P", "4i", 0.3409, 0, 0.7464]], "relaxed_in": "r²SCAN", "starting_structure": "a calculated one from the Alexandria database"}, "values": {"mean_charges_e": {"Y": 1.8, "Pd": -0.36, "P": -0.72}, "charges_of_unlike_sites_e": {"Pd1": -0.48, "Pd2": -0.37, "Pd3": -0.33, "Pd4": -0.32, "P1": -0.58, "P2": -0.86}, "mean_basin_volumes_Å3": {"Y": 14.2, "Pd": 17.3, "P": 17.4}}, "ground_state": {"method": "r²SCAN", "program": "our DFT code", "energy_above_hull_meV_per_atom": 13, "magnetic_order": "none"}, "run_times": {"this_property": ["Our DFT code, r²SCAN single point with Bader charges (14 atoms, 432 k-points): 25 s on 16 vCPUs (AMD EPYC)."]}}